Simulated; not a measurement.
{"formula": "La3BiS6", "space_group": "R-3", "property": "refractive index and optical absorption", "method": {"name": "r²SCAN+rVV10 by independent particles, moved to HSE06's gap, without excitons, local fields, phonons or spin–orbit coupling", "program": "dft", "known_error": "In our tests on 54 crystals with direct gaps over 1.2 eV, it missed the refractive index measured below the gap by 3% on average, while Abbe numbers were about a quarter too high, and absorption near the edge was often only half the measured."}, "notes": ["If p, d or f levels of Bi form a band edge, spin–orbit coupling mixes them, which can brighten a weak or forbidden transition, though not one that parity forbids. r²SCAN+rVV10 misplaces the f levels of La, so the transitions from or to them are unreliable.", "The onsets share the error of HSE06's gap. In our tests on 56 compounds of Tl, Pb or Bi, HSE06 without spin–orbit coupling missed the measured gap by 0.5 eV on average, and was usually too wide.", "Coordinates of k are in the reciprocal axes of the conventional cell.", "The remaining notes are on the crystal's structure and ground state.", "Without spin–orbit coupling, the gap in r²SCAN+rVV10 of a compound of Pb, Bi or Po can be far wider than the real one, as it is in PbTe and Bi₂Te₃.", "With spin–orbit coupling a gap in r²SCAN+rVV10 is usually too narrow, so it needn't be nearer the real one than the gap without."], "caution": "Some of these results are doubtful; see the notes after them.", "values": {"refractive_index_at_long_wavelengths": 2.51, "electronic_permittivity": 6.32, "refractive_index_at_589_nm": 2.7, "refractive_index_at_589_nm_by_polarisation": {"across c": 2.73, "along c": 2.65}, "birefringence_at_long_wavelengths": 0.058, "birefringence_at_589_nm": 0.074, "abbe_number": 10, "onset_of_direct_absorption_at_1_per_μm_eV": 3.23, "onset_above_band_gap_eV": 0.17, "onset_of_direct_absorption_at_10_per_μm_eV": 3.36, "direct_absorption_at_589_nm_per_μm": 0, "efficiency_of_an_ideal_solar_cell_0.5_μm_thick_by_direct_absorption_percent": 2.5}, "structure": {"cell": {"a": 11.995, "c": 14.15}, "sites": [["La", "18f", 0.0471, 0.2689, 0.2036], ["Bi", "3a", 0, 0, 0], ["Bi", "3b", 0, 0, 0.5], ["S", "18f", 0.0222, 0.2124, 0.4009], ["S", "18f", 0.031, 0.1912, 0.876]], "relaxed_in": "r²SCAN+rVV10", "starting_structure": "a calculated one from the Alexandria database"}, "ground_state": {"method": "r²SCAN+rVV10", "program": "dft", "energy_above_hull_meV_per_atom": 78, "magnetic_order": "none"}, "notes_on_the_results": {"notes": ["Every transition is moved up by 0.50 eV, which makes the least direct gap 3.21 eV, as in HSE06. The band gap in HSE06 is 3.07 eV, and without phonons nothing is absorbed between the two.", "The transition across r²SCAN+rVV10's least direct gap, at the zone-boundary point k = (0.5, 0.5, 0), is weak: its Kane energy 2|p|²/m is 0.43 eV, as a mean over polarisations (0.51 across c and 0.28 along c). The first transition at that point whose mean Kane energy is 1 eV or more lies 0.43 eV higher.", "The polarisations' onsets lie close together: their spread, from where one reaches 1 per μm to where all do, is 0.02 eV.", "Up to 10 eV, the mean ε₂, smoothed, has a peak of 12 at 4.8 eV.", "Sunlight (AM1.5G) offers 1.5 mA/cm² above the band gap of 3.07 eV, of which a film 500 nm thick on a mirror, with no reflection at its front, absorbs 1.0 by direct transitions. With only the radiative loss of a perfect absorber with that gap, a film's efficiency would be 2.5%.", "Spin–orbit coupling, which is left out, narrows the least direct gap by 0.71 eV, and may move the onsets by as much. The Abbe number would be lower, with the edge so near to blue light. A solar cell's efficiency could be far from this one."]}, "run_times": {"this_property": ["HSE06 single point with band energies (20 atoms, 3×3×3 k-mesh, bands at 3 k-points): 47 s on 16 vCPUs (AMD EPYC).", "r²SCAN+rVV10 single point with independent-particle optics, 2 runs (20 atoms, 32 k-points): 41 s (1 k-point for the optics, 116 empty bands) and 32 min (176 empty bands) on 4 vCPUs (AMD EPYC).", "Together these used 2.4 vCPU-hours."]}}